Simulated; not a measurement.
{"formula": "ScNb2Si2", "space_group": "P4/mbm", "property": "orbital make-up of the electronic states", "method": {"name": "r²SCAN, with Löwdin's projections of the states", "program": "our DFT code", "known_error": "In our tests on 61 crystals, our DFT code and VASP agreed within 0.05 eV on a centre and 1 point on a share nine times in ten, but another choice of orbitals often changes a share by 10 to 60% of itself, and typically moves a centre by 0.1 eV, or by 0.3 for an early metal's d and 0.7 for a metal's p."}, "notes": ["Our DFT code projects the states on free atoms' orbitals, made orthogonal by Löwdin's method, and our own script averages over energy, so counts and shares are approximate.", "A shell's centre is the mean energy of the middle 80% of its filled states, over all its element's atoms, and its marks are the means around their 10% and 90% points. Its count includes its share of the bonds, so a formally empty shell has one too.", "Energies are from the Fermi level, and states are counted down to −17 eV. A shell may have gaps between its marks, so its centre is a mean and needn't be a level. Weight in a distant band can pull a mark far out, and the centre too.", "Densities of states are of both spins, and are converged to about 5%, except beside narrow peaks and in dips. Those at the Fermi level are averaged over about 0.1 eV, so beside a steep edge they take in its tail.", "The rest of the states lies in shells that aren't named, such as most elements' outer s, or in no orbital, as between the atoms. Most metals' empty p shells aren't projected on, so their neighbours' counts and shares take in part of that weight.", "The d shell of Sc is wide enough to take in part of the neighbours' states, so its weight in the filled states and at the Fermi level can be too high."], "structure": {"cell": {"a": 6.898, "c": 3.455}, "sites": [["Sc", "2a", 0, 0, 0], ["Nb", "4h", 0.169, 0.669, 0.5], ["Si", "4g", 0.3754, 0.8754, 0]], "relaxed_in": "r²SCAN", "starting_structure": "a calculated one from the Alexandria database"}, "values": {"filled_shells": {"Sc 3d": {"electrons_per_atom": 1.9, "centre_eV": -1.62, "lower_mark_eV": -5.1, "upper_mark_eV": -0.3}, "Nb 4d": {"electrons_per_atom": 4.5, "centre_eV": -2.1, "lower_mark_eV": -5.7, "upper_mark_eV": -0.4}, "Si 3p": {"electrons_per_atom": 2.8, "centre_eV": -3.43, "lower_mark_eV": -6.3, "upper_mark_eV": -1.6}}, "states_at_the_fermi_level_per_eV_per_atom": 0.42, "mean_states_per_eV_per_atom_in_ranges_from_the_fermi_level": {"−1.5 to 0 eV": 0.77, "−0.3 to 0 eV": 0.59, "0 to 0.3 eV": 0.35, "0 to 1.5 eV": 0.37}, "shares_at_the_fermi_level_percent": {"Nb 4d": 66, "Sc 3d": 17, "Si 3p": 6, "the rest": 12}, "states_at_the_fermi_level_per_eV_per_atom_of_its_element": {"Sc 3d": 0.35, "Nb 4d": 0.69, "Si 3p": 0.06}}, "ground_state": {"method": "r²SCAN", "program": "our DFT code", "energy_above_hull_meV_per_atom": 34, "magnetic_order": "none"}, "notes_on_the_results": {"notes": ["Within 1.5 eV of the Fermi level the density of states, per eV and atom and averaged over about 0.1 eV, is highest (1.17) at −1.35 eV. It stays above half of that from −1.68 to −0.12 eV, which reaches beyond those 1.5 eV. Within 1.5 eV of the Fermi level it is lowest (0.18) at +0.75 eV."]}, "run_times": {"this_property": ["Our DFT code, r²SCAN single point with density of states (10 atoms, 250 k-points, 1,900-point k-mesh for the density of states): 13 s on 16 vCPUs (AMD EPYC)."]}}